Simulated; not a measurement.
{"formula": "C11H13N5O6", "space_group": "P-1", "property": "electric field gradients and quadrupole couplings", "method": {"name": "r²SCAN+rVV10", "program": "dft", "known_error": "In our tests on 74 crystals, 83 quadrupole couplings of various elements lay typically 10% from the measured ones, and within 25% four times in five, though small ones can be far off."}, "notes": ["The gradients are for atoms at rest. Vzz is the tensor's principal value of largest size. A coupling is the size of eQVzz/h, for the isotope's tabulated quadrupole moment Q (Stone, IAEA, INDC(NDS)-0833, 2021). A site's number counts its element's sites in the structure's order.", "Our tests had no ²H, and no ¹⁴N in a molecule. Where water or a CH₃, NH₃ or NH₄ group turns, a measured coupling is an average, and can be far smaller.", "The remaining notes are on the crystal's structure and ground state.", "In a crystal of molecules, the gap in r²SCAN+rVV10 was typically 35 to 45% narrower than by G₀W₀ in our tests."], "caution": "Some of these results are doubtful; see the notes after them.", "values": {"sites": {"C1": {"Vzz_1e21_V_per_m2": -3.13, "asymmetry": 0.71}, "C2": {"Vzz_1e21_V_per_m2": -3.54, "asymmetry": 0.81}, "C3": {"Vzz_1e21_V_per_m2": 1.89, "asymmetry": 0.75}, "C4": {"Vzz_1e21_V_per_m2": 4.44, "asymmetry": 0.07}, "C5": {"Vzz_1e21_V_per_m2": -2.57, "asymmetry": 0.69}, "C6": {"Vzz_1e21_V_per_m2": -3.87, "asymmetry": 0.66}, "C7": {"Vzz_1e21_V_per_m2": 3.2, "asymmetry": 0.1}, "C8": {"Vzz_1e21_V_per_m2": 2.23, "asymmetry": 0.08}, "C9": {"Vzz_1e21_V_per_m2": 3.08, "asymmetry": 0.14}, "C10": {"Vzz_1e21_V_per_m2": 4.08, "asymmetry": 0.11}, "C11": {"Vzz_1e21_V_per_m2": 2.56, "asymmetry": 0.6}, "H1": {"Vzz_1e21_V_per_m2": 2.51, "asymmetry": 0.21, "isotope": "2H", "quadrupole_coupling_size_MHz": 0.174, "highest_NQR_line_MHz": 0.14}, "H2": {"Vzz_1e21_V_per_m2": 2.71, "asymmetry": 0.09, "isotope": "2H", "quadrupole_coupling_size_MHz": 0.187, "highest_NQR_line_MHz": 0.144}, "H3": {"Vzz_1e21_V_per_m2": 2.75, "asymmetry": 0.1, "isotope": "2H", "quadrupole_coupling_size_MHz": 0.19, "highest_NQR_line_MHz": 0.147}, "H4": {"Vzz_1e21_V_per_m2": 2.78, "asymmetry": 0.01, "isotope": "2H", "quadrupole_coupling_size_MHz": 0.192, "highest_NQR_line_MHz": 0.145}, "H5": {"Vzz_1e21_V_per_m2": 2.81, "asymmetry": 0.04, "isotope": "2H", "quadrupole_coupling_size_MHz": 0.194, "highest_NQR_line_MHz": 0.147}, "H6": {"Vzz_1e21_V_per_m2": 2.6, "asymmetry": 0.07, "isotope": "2H", "quadrupole_coupling_size_MHz": 0.18, "highest_NQR_line_MHz": 0.138}, "H7": {"Vzz_1e21_V_per_m2": 2.85, "asymmetry": 0.05, "isotope": "2H", "quadrupole_coupling_size_MHz": 0.197, "highest_NQR_line_MHz": 0.15}, "H8": {"Vzz_1e21_V_per_m2": 2.69, "asymmetry": 0.27, "isotope": "2H", "quadrupole_coupling_size_MHz": 0.186, "highest_NQR_line_MHz": 0.152}, "H9": {"Vzz_1e21_V_per_m2": 1.93, "asymmetry": 0.19, "isotope": "2H", "quadrupole_coupling_size_MHz": 0.133, "highest_NQR_line_MHz": 0.106}, "H10": {"Vzz_1e21_V_per_m2": 2.98, "asymmetry": 0.06, "isotope": "2H", "quadrupole_coupling_size_MHz": 0.206, "highest_NQR_line_MHz": 0.157}, "H11": {"Vzz_1e21_V_per_m2": 2.75, "asymmetry": 0.08, "isotope": "2H", "quadrupole_coupling_size_MHz": 0.19, "highest_NQR_line_MHz": 0.146}, "H12": {"Vzz_1e21_V_per_m2": 2.61, "asymmetry": 0.07, "isotope": "2H", "quadrupole_coupling_size_MHz": 0.18, "highest_NQR_line_MHz": 0.138}, "H13": {"Vzz_1e21_V_per_m2": 2.72, "asymmetry": 0.05, "isotope": "2H", "quadrupole_coupling_size_MHz": 0.188, "highest_NQR_line_MHz": 0.143}, "O1": {"Vzz_1e21_V_per_m2": 21.0, "asymmetry": 0.97, "isotope": "17O", "quadrupole_coupling_size_MHz": 13.0, "highest_NQR_line_MHz": 3.46}, "O2": {"Vzz_1e21_V_per_m2": 21.8, "asymmetry": 0.65, "isotope": "17O", "quadrupole_coupling_size_MHz": 13.5, "highest_NQR_line_MHz": 3.78}, "O3": {"Vzz_1e21_V_per_m2": 21.4, "asymmetry": 0.92, "isotope": "17O", "quadrupole_coupling_size_MHz": 13.2, "highest_NQR_line_MHz": 3.55}, "O4": {"Vzz_1e21_V_per_m2": 21.9, "asymmetry": 0.71, "isotope": "17O", "quadrupole_coupling_size_MHz": 13.5, "highest_NQR_line_MHz": 3.75}, "O5": {"Vzz_1e21_V_per_m2": 21.7, "asymmetry": 0.72, "isotope": "17O", "quadrupole_coupling_size_MHz": 13.5, "highest_NQR_line_MHz": 3.73}, "O6": {"Vzz_1e21_V_per_m2": -21.0, "asymmetry": 0.98, "isotope": "17O", "quadrupole_coupling_size_MHz": 13.0, "highest_NQR_line_MHz": 3.45}, "N1": {"Vzz_1e21_V_per_m2": -3.56, "asymmetry": 0.96, "Vzz_axis": "at 89° to the line to its nearest atom, an H", "isotope": "14N", "quadrupole_coupling_size_MHz": 1.76, "highest_NQR_line_MHz": 1.74}, "N2": {"Vzz_1e21_V_per_m2": -2.02, "asymmetry": 0.99, "isotope": "14N", "quadrupole_coupling_size_MHz": 1.0, "highest_NQR_line_MHz": 0.997}, "N3": {"Vzz_1e21_V_per_m2": 0.35, "asymmetry": 0.21, "Vzz_axis": "towards a neighbouring O", "isotope": "14N", "quadrupole_coupling_size_MHz": 0.175, "highest_NQR_line_MHz": 0.14}, "N4": {"Vzz_1e21_V_per_m2": -8.89, "asymmetry": 0.41, "Vzz_axis": "at 87° to the line to its nearest atom, an H", "isotope": "14N", "quadrupole_coupling_size_MHz": 4.4, "highest_NQR_line_MHz": 3.75}, "N5": {"Vzz_1e21_V_per_m2": 0.55, "asymmetry": 0.4, "Vzz_axis": "at 87° to its shortest bond (to O)", "isotope": "14N", "quadrupole_coupling_size_MHz": 0.273, "highest_NQR_line_MHz": 0.231}}}, "structure": {"cell": {"a": 5.507, "b": 6.65, "c": 19.786, "alpha": 85.15, "beta": 97.4, "gamma": 113.87}, "sites": [["C", "2i", 0.0375, 0.3915, 0.182], ["C", "2i", 0.1263, 0.3752, 0.0698], ["C", "2i", 0.0329, 0.9809, 0.6904], ["C", "2i", 0.141, 0.9593, 0.3545], ["C", "2i", 0.124, 0.8282, 0.6703], ["C", "2i", 0.1339, 0.1964, 0.4372], ["C", "2i", 0.1328, 0.7727, 0.9465], ["C", "2i", 0.2278, 0.049, 0.4192], ["C", "2i", 0.223, 0.7584, 0.831], ["C", "2i", 0.3083, 0.8388, 0.8968], ["C", "2i", 0.409, 0.8402, 0.7757], ["H", "2i", 0.1074, 0.6342, 0.5938], ["H", "2i", 0.1226, 0.4647, 0.231], ["H", "2i", 0.1027, 0.0537, 0.7398], ["H", "2i", 0.2122, 0.8404, 0.3404], ["H", "2i", 0.2765, 0.4335, 0.0346], ["H", "2i", 0.1892, 0.2753, 0.4858], ["H", "2i", 0.1901, 0.8357, 0.9974], ["H", "2i", 0.3527, 0.6452, 0.6911], ["H", "2i", 0.4004, 0.5656, 0.1448], ["H", "2i", 0.3638, 0.002, 0.4545], ["H", "2i", 0.4189, 0.202, 0.2102], ["H", "2i", 0.4896, 1.0205, 0.7736], ["H", "2i", 0.4875, 0.0437, 0.0922], ["O", "2i", 0.0862, 0.8746, 0.1314], ["O", "2i", 0.2933, 0.2794, 0.826], ["O", "2i", 0.2761, 0.3005, 0.9341], ["O", "2i", 0.2435, 0.4548, 0.5777], ["O", "2i", 0.4982, 0.5345, 0.3281], ["O", "2i", 0.5071, 0.7289, 0.4119], ["N", "2i", 0.0373, 0.7468, 0.6072], ["N", "2i", 0.2016, 0.4532, 0.1326], ["N", "2i", 0.1582, 0.2344, 0.8769], ["N", "2i", 0.2892, 0.7536, 0.7098], ["N", "2i", 0.4142, 0.3963, 0.6125]], "relaxed_in": "r²SCAN+rVV10", "starting_structure": "a measured one from the Crystallography Open Database"}, "ground_state": {"method": "r²SCAN+rVV10", "program": "dft", "energy_above_hull_meV_per_atom": 411, "magnetic_order": "none"}, "notes_on_the_results": {"notes": ["By Löwdin's projections, N1's p orbital along the axis of Vzz holds 1.45 electrons, and the two across it 1.26 each on average; N2's p orbital along the axis of Vzz holds 1.36 electrons, and the two across it 1.27 each on average; N4's p orbital along the axis of Vzz holds 1.64 electrons, and the two across it 1.23 each on average. These counts move charge from anions to cations, so they compare only between sites with like neighbours, and to about 0.03 electron. In our tests such counts followed large changes of a gradient, but not always those of about 10%.", "Where the asymmetry is near 1, Vzz's sign and axis say little.", "The remaining notes are on the crystal's structure and ground state.", "The crystal's relaxation moved far from the starting structure.", "Its volume ends 6% smaller and its cell's b ends 7% shorter than in the measured structure from which it began. The calculation leaves out thermal and zero-point expansion."]}, "run_times": {"this_property": ["r²SCAN+rVV10 single point with electric field gradients (70 atoms, 60 k-points): 18 s on 16 vCPUs (AMD EPYC).", "r²SCAN+rVV10 single point (70 atoms, 60 k-points): 54 s on 16 vCPUs (Intel Xeon).", "Together these used 19 vCPU-minutes."]}}